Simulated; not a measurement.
{"formula": "C30H24CuN6O10S2", "space_group": "P-1", "property": "band gap", "method": {"name": "HSE06, without phonons or spin–orbit coupling", "program": "dft", "known_error": "In our tests on nine magnetic oxides of copper, HSE06's gap was always wider than the measured one, by 1.4 eV on average."}, "notes": ["The least direct gap is taken within one spin.", "Coordinates of k are in the reciprocal axes of the conventional cell.", "The remaining notes are on the crystal's structure and ground state.", "r²SCAN+rVV10 can choose the wrong magnetic order, or give one to a crystal that really has none."], "caution": "The crystal's structure or ground state is in some doubt; see the notes after the results.", "values": {"band_gap_eV": 2.12, "gap_type": "indirect, but nearly direct", "valence_top_at": "zone-boundary point k = (0.5, 0, −0.5)", "conduction_bottom_at": "zone-boundary point k = (0, 0.5, −0.5)", "least_direct_gap_eV": 2.14, "least_direct_gap_at": "zone-boundary point k = (0, 0, 0.5)", "sizes_of_the_largest_moments_within_atomic_spheres_μB": {"Cu": 0.72}}, "structure": {"cell": {"a": 6.922, "b": 9.531, "c": 12.252, "alpha": 99.93, "beta": 106.79, "gamma": 98.19}, "sites": [["N", "2i", 0.1374, 0.8346, 0.0145], ["N", "2i", 0.2554, -0.0002, 0.5899], ["N", "2i", 0.3316, 0.8829, 0.8917], ["H", "2i", 0.0433, 0.4972, 0.6049], ["H", "2i", 0.0611, 0.6903, 0.6341], ["H", "2i", 0.1366, 0.1935, 0.8613], ["H", "2i", 0.1619, 0.3809, 0.7498], ["H", "2i", 0.1337, 0.9749, 0.3589], ["H", "2i", 0.2336, 0.6122, 0.7327], ["H", "2i", 0.2279, 0.9348, 0.8475], ["H", "2i", 0.3165, 0.4435, 0.15], ["H", "2i", 0.3437, 0.5776, 0.419], ["H", "2i", 0.4457, 0.8573, 0.8597], ["H", "2i", 0.4662, 0.7538, 0.3133], ["H", "2i", 0.5178, 0.3704, 0.3632], ["Cu", "1a", 0, 0, 0], ["C", "2i", 0.0347, 0.2699, 0.8579], ["C", "2i", 0.0487, 0.3767, 0.7949], ["C", "2i", 0.0761, 0.5965, 0.6732], ["C", "2i", 0.0777, 0.521, 0.2072], ["C", "2i", 0.1087, 0.7371, 0.083], ["C", "2i", 0.2238, 0.5262, 0.1489], ["C", "2i", 0.2366, 0.1405, 0.2175], ["C", "2i", 0.2381, 0.6354, 0.0884], ["C", "2i", 0.2476, 0.0726, 0.4068], ["C", "2i", 0.2802, 0.8105, 0.9659], ["C", "2i", 0.318, 0.1706, 0.3482], ["C", "2i", 0.3279, 0.1031, 0.5279], ["C", "2i", 0.4657, 0.2958, 0.4111], ["C", "2i", 0.4741, 0.2275, 0.5924], ["C", "2i", 0.4576, 0.6754, 0.4675], ["O", "2i", 0.0658, 0.0489, 0.1703], ["O", "2i", 0.0686, 0.411, 0.2649], ["O", "2i", 0.1408, 0.8843, 0.5316], ["O", "2i", 0.3122, 0.0339, 0.6973], ["O", "2i", 0.3355, 0.2005, 0.1621], ["S", "2i", 0.4026, 0.6695, 0.0074]], "relaxed_in": "r²SCAN+rVV10", "starting_structure": "a measured one from the Crystallography Open Database"}, "ground_state": {"method": "r²SCAN+rVV10", "program": "dft", "energy_above_hull_meV_per_atom": 315, "band_gap_eV": 1.22, "magnetic_order": "ferromagnetic", "kind_of_order_is_decided_in_this_method": false}, "notes_on_the_results": {"notes": ["Both edges belong to the minority spin.", "The remaining notes are on the crystal's structure and ground state.", "Its volume ends 5% smaller than in the measured structure from which it began. The calculation leaves out thermal and zero-point expansion.", "The magnetic order is undecided, since the lowest states are too close to rank with confidence."]}, "run_times": {"this_property": ["HSE06 single point with band energies (73 atoms, 12 k-points, bands at 7 k-points, spin-polarised): 73 s on 32 vCPUs (AMD EPYC)."]}}